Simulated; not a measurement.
{"formula": "Mg6GaAl", "space_group": "Amm2", "property": "electric field gradients and quadrupole couplings", "method": {"name": "r²SCAN", "program": "dft", "known_error": "In our tests on 74 crystals, 83 quadrupole couplings of various elements lay typically 10% from the measured ones, and within 25% four times in five, though small ones can be far off."}, "notes": ["The gradients are for atoms at rest. Vzz is the tensor's principal value of largest size. A coupling is the size of eQVzz/h, for the isotope's tabulated quadrupole moment Q (Stone, IAEA, INDC(NDS)-0833, 2021). A site's number counts its element's sites in the structure's order."], "caution": "Some of these results are doubtful; see the notes after them.", "values": {"sites": {"Mg1": {"Vzz_1e21_V_per_m2": 0.33, "asymmetry": 0.76, "isotope": "25Mg", "quadrupole_coupling_size_MHz": 1.59, "highest_NQR_line_MHz": 0.438}, "Mg2": {"Vzz_1e21_V_per_m2": -0.16, "asymmetry": 0.18, "isotope": "25Mg", "quadrupole_coupling_size_MHz": 0.747, "highest_NQR_line_MHz": 0.223}, "Mg3": {"Vzz_1e21_V_per_m2": -0.43, "asymmetry": 0.72, "isotope": "25Mg", "quadrupole_coupling_size_MHz": 2.08, "highest_NQR_line_MHz": 0.576}, "Mg4": {"Vzz_1e21_V_per_m2": -0.39, "asymmetry": 0.81, "isotope": "25Mg", "quadrupole_coupling_size_MHz": 1.87, "highest_NQR_line_MHz": 0.51}, "Ga": {"Vzz_1e21_V_per_m2": -2.18, "asymmetry": 0.95, "isotope": "69Ga", "quadrupole_coupling_size_MHz": 9.0, "highest_NQR_line_MHz": 5.14}, "Al": {"Vzz_1e21_V_per_m2": -0.9, "asymmetry": 0.74, "Vzz_axis": "along b (towards a neighbouring Mg)", "isotope": "27Al", "quadrupole_coupling_size_MHz": 3.19, "highest_NQR_line_MHz": 0.881}}}, "structure": {"cell": {"a": 5.052, "b": 6.123, "c": 10.651}, "sites": [["Mg", "2a", 0, 0, 0], ["Mg", "2b", 0.5, 0, 0.1684], ["Mg", "4d", 0, 0.2462, 0.7471], ["Mg", "4e", 0.5, 0.2455, 0.4214], ["Ga", "2a", 0, 0, 0.4993], ["Al", "2b", 0.5, 0, 0.6704]], "relaxed_in": "r²SCAN", "starting_structure": "a calculated one from the Alexandria database"}, "ground_state": {"method": "r²SCAN", "program": "dft", "energy_above_hull_meV_per_atom": 66, "magnetic_order": "none"}, "notes_on_the_results": {"notes": ["By Löwdin's projections, Al's p orbital along the axis of Vzz holds 1.18 electrons, and the two across it 0.99 each on average. These counts move charge from anions to cations, so they compare only between sites with like neighbours, and to about 0.03 electron. In our tests an imbalance of under 0.2 electron followed the gradient poorly.", "At Mg1, Mg2, Mg3, Mg4 and Ga, a coarser mesh of k-points may change the gradient by up to a quarter, or by 0.04 × 10²¹ V/m² where it is small.", "Where the asymmetry is near 1, Vzz's sign and axis say little.", "The remaining notes are on the crystal's structure and ground state.", "Another structure of this formula, one from Alexandria in space group P4/mmm, lies 33 meV per atom below the crystal."]}, "run_times": {"this_property": ["r²SCAN single point with electric field gradients, 2 runs (8 atoms): 8 s (1,152 k-points) and 28 s (2,400 k-points) on 16 vCPUs.", "r²SCAN single point (8 atoms, 576 k-points): 38 s on 4 vCPUs (Intel Xeon).", "Together these used 12 vCPU-minutes."]}}